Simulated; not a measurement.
{"formula": "NaO2", "space_group": "Pnnm", "property": "effective masses", "method": {"name": "r²SCAN without spin–orbit coupling or phonons, as the bare bands' conductivity masses, averaged over each edge's carriers at 300 K", "program": "The DFT code and BoltzTraP2 26.3.1", "known_error": "We have no test on magnets or on bands as narrow as its electrons' and holes', whose masses depend strongly on the functional, and whose real carriers often hop as small polarons."}, "notes": ["A carrier's mass is the harmonic mean over directions.", "The distance to the next band is the least at one k-point, among the states within 0.1 eV of the edge.", "The masses are averaged over magnetic domains.", "The moments are held in their order, which a real crystal may have lost at 300 K. Another order, even of nearly the same energy, can halve or double a heavy mass.", "The remaining notes are on the crystal's structure and ground state.", "Where the moments lie on non-metals, the gap in r²SCAN can be far narrower than a hybrid functional's.", "r²SCAN can choose the wrong magnetic order, or give one to a crystal that really has none."], "caution": "Some of these results are doubtful; see the notes after them.", "values": {"electron_mass_mₑ": 17, "electron_masses_by_direction_mₑ": {"along c": 8.5, "along a": 35, "along b": 40}, "electron_density_of_states_mass_mₑ": 23, "effective_density_of_conduction_states_at_300_K_per_cm3": 2.8e+21, "distance_to_the_next_conduction_band_of_its_spin_eV": 0.0, "hole_mass_mₑ": 13, "hole_masses_by_direction_mₑ": {"along a": 9.4, "along b": 12, "along c": 28}, "hole_density_of_states_mass_mₑ": 15, "effective_density_of_valence_states_at_300_K_per_cm3": 1.5e+21, "distance_to_the_next_valence_band_of_its_spin_eV": 0.0}, "structure": {"cell": {"a": 4.344, "b": 5.534, "c": 3.285}, "sites": [["Na", "2a", 0, 0, 0], ["O", "4g", 0.1119, 0.4177, 0]], "relaxed_in": "r²SCAN", "starting_structure": "a measured one from the Crystallography Open Database"}, "ground_state": {"method": "r²SCAN", "program": "dft", "energy_above_hull_meV_per_atom": 0, "magnetic_order": "antiferromagnetic"}, "notes_on_the_results": {"notes": ["The gap of these bands, 0.80 eV, is well under HSE06's, 2.64, so their edges may be other states than the real ones, or have other shapes.", "The magnetic cell is twice as large as the crystal's primitive cell. That folds the bands, so the next band can be the same one, brought from another wavevector."]}, "run_times": {"this_property": ["r²SCAN single point with band energies, 6 runs (12 atoms, 240 k-points, spin-polarised): from 6 s (bands at 1 k-point) to 18 s (bands at 320 k-points) on 16 vCPUs (AMD EPYC), summing to 78 s.", "BoltzTraP2, band interpolation and Boltzmann transport (12 atoms, 10 bands, 623 irreducible k-points): 9 s on 4 vCPUs (AMD EPYC).", "Together these used 21 vCPU-minutes."]}}